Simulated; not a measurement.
{"formula": "Pd3Pt4Al2", "space_group": "C2/m", "property": "relaxed structure and formation energy", "method": {"name": "r²SCAN", "program": "our DFT code", "known_error": "On alloys and other crystals with few anions or none in our tests, it missed measured formation enthalpies by 0.05 eV per atom and volumes by 1.5% on average. Its competing phases and elements may have used any of our builds. Put on one zero, their energies agreed within 0.13 meV per atom in nine of ten, but about one magnetic run in fifty ended in another state."}, "notes": ["A learned potential took the relaxation's first steps, and DFT finished it. No distortion of lower symmetry was looked for, except any that an order of spins or orbitals brings, so the crystal may be unstable against one.", "The values with spin–orbit coupling rest on a further run, with no atom moved. All the others leave it out. In our tests on six compounds, our DFT code and VASP differed by 0.01 eV per atom on average in the coupling's effect on the formation energy.", "The hull is built from a list of measured and predicted phases of these elements, in the same method. Most of those were relaxed by a learned potential and then loosely by DFT, which in a few left the potential's cell as it was.", "In our tests the cohesive energies of 22 transition metals missed by 0.4 eV per atom on average, and a compound carries its elements' errors in proportion.", "The states at the Fermi level are averaged over about 0.1 eV.", "A label such as Pd1 counts that element's sites, in the structure's order.", "The formation energy is relative to fcc Pd (ferromagnetic in r²SCAN, unlike the real metal; the moments lower that metal by about 10 meV per Pd atom), fcc Pt and fcc Al.", "Our list of phases has no other structure of this formula, so none was compared."], "values": {"formation_energy_eV_per_atom": -0.586, "energy_above_hull_meV_per_atom": 54, "cohesive_energy_eV_per_atom": 5.28, "band_gap_eV": 0.0, "states_at_fermi_level_per_eV_per_atom": 0.55, "unenhanced_sommerfeld_coefficient_mJ_per_K2_per_mol_of_atoms": 1.3, "density_g_per_cm3": 14.44, "volume_Å3_per_atom": 14.74, "magnetic_order": "none", "formation_energy_with_spin_orbit_eV_per_atom": -0.569, "band_gap_with_spin_orbit_eV": 0.0, "states_at_fermi_level_with_spin_orbit_per_eV_per_atom": 0.57, "dimensions_of_bonding": 3, "is_polar": false, "nearest_neighbours_Å": {"Pd–Al": 2.68, "Pd–Pt": 2.7, "Pt–Al": 2.7}, "neighbours": {"Pd1": "8 Pt (2 at 2.70, 2 at 2.73 and 4 at 2.74 Å) and 4 Al at 2.77 Å [cuboctahedron]", "Pd2": "3 Al (1 at 2.68 and 2 at 2.84 Å), 3 Pd (2 at 2.69 and 1 at 2.72 Å) and 6 Pt (3 at 2.77, 2 at 2.78 and 1 at 2.79 Å) [cuboctahedron]", "Pt1": "3 Al (1 at 2.70 and 2 at 2.76 Å), 6 Pd (1 at 2.70, 3 at 2.77 and 2 at 2.78 Å) and 3 Pt (2 at 2.76 and 1 at 2.77 Å) [cuboctahedron]", "Pt2": "4 Al (1 at 2.70, 1 at 2.73 and 2 at 2.74 Å), 4 Pd (1 at 2.73, 2 at 2.74 and 1 at 2.79 Å) and 4 Pt (2 at 2.76 and 2 at 2.78 Å) [cuboctahedron]", "Al": "5 Pd (1 at 2.68, 2 at 2.77 and 2 at 2.84 Å) and 7 Pt at 2.70 to 2.76 Å [cuboctahedron]"}, "shortest_distances_of_other_pairs_Å": {"Al–Al": 3.88}, "lowest_mixture_of_other_formulas": [{"formula": "Pt3Al", "space_group": "P4/mbm", "share_of_atoms": 0.571, "formation_energy_eV_per_atom": -0.736, "structure_is_from": "the Materials Project"}, {"formula": "Pd5Al", "space_group": "Pnma", "share_of_atoms": 0.381, "formation_energy_eV_per_atom": -0.463, "structure_is_from": "the Materials Project"}, {"formula": "PdPtAl", "space_group": "Pnma", "share_of_atoms": 0.048, "formation_energy_eV_per_atom": -0.899, "structure_is_from": "our own calculations"}], "energy_above_that_mixture_meV_per_atom": 54}, "structure": {"cell": {"a": 8.55, "b": 3.966, "c": 8.173, "beta": 106.81}, "sites": [["Pd", "2a", 0, 0, 0], ["Pd", "4i", 0.3338, 0, 0.4525], ["Pt", "4i", 0.0037, 0, 0.6704], ["Pt", "4i", 0.3335, 0, 0.1107], ["Al", "4i", 0.3336, 0, 0.781]], "relaxed_in": "r²SCAN", "before_relaxation": {"source": "a calculated one from the Alexandria database", "space_group": "C2/m", "cell": {"a": 8.633, "b": 4.004, "c": 8.233, "beta": 107.07}, "sites": [["Pd", "2a", 0, 0, 0], ["Pd", "4i", 0.3333, 0, 0.4514], ["Pt", "4i", 0.0041, 0, 0.6702], ["Pt", "4i", 0.3341, 0, 0.1104], ["Al", "4i", 0.3337, 0, 0.7807]]}}, "notes_on_the_results": {"notes": ["No lower state came from starting with parallel or opposed spins."]}, "run_times": {"relaxation_and_ground_state": ["The learned potential PET-MAD, first guess at the structure, which DFT may not use (9 atoms): 11 s on 4 vCPUs (AMD EPYC).", "Our DFT code, r²SCAN single point, 8 runs (9 atoms): from 10 s (240 k-points, light settings) to 24 s (240 k-points, spin-polarised, light settings) on 4 vCPUs (AMD EPYC), summing to 2.0 min.", "Our DFT code, r²SCAN single point, 4 runs: from 12 s (9 atoms, 675 k-points) to 26 s (18 atoms, 120 k-points, spin-polarised, light settings) on 16 vCPUs (AMD EPYC), summing to 67 s.", "Our DFT code, r²SCAN relaxation (9 atoms, 300 k-points, 5 steps): 9 s on 16 vCPUs (AMD EPYC).", "Our DFT code, r²SCAN single point with band energies (9 atoms, 320 k-points, bands at 432 k-points): 17 s on 16 vCPUs (AMD EPYC).", "Our DFT code, r²SCAN single point with density of states (9 atoms, 144 k-points, 1,152-point k-mesh for the density of states): 10 s on 16 vCPUs (AMD EPYC).", "Our DFT code, r²SCAN+SOC single point with density of states (9 atoms, 144 k-points, 1,152-point k-mesh for the density of states): 38 s on 16 vCPUs (AMD EPYC).", "Together these used 47 vCPU-minutes."]}}